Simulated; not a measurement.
{"formula": "LiAgPuCl6", "space_group": "P-31c", "property": "relaxed structure and formation energy", "method": {"name": "r²SCAN+rVV10", "program": "dft", "known_error": "On compounds of Pa to Cm in our tests, with or without rVV10, it missed over 50 measured formation enthalpies by 0.07 to 0.08 eV per atom and 147 volumes by 2.2% on average."}, "notes": ["A learned potential took the relaxation's first steps, and DFT finished it. No distortion of lower symmetry was looked for, except any that an order of spins or orbitals brings, so the crystal may be unstable against one.", "The values with spin–orbit coupling rest on a further run, with no atom moved and the spins started along c. All the others leave it out. With Pa to Cm we haven't tested the coupling's effect on the formation energy against measurement, and it can differ much between functionals and between programs.", "The hull is built from a list of measured and predicted phases of these elements, in the same method. Most of those were relaxed by a learned potential and then loosely by DFT, which in a few left the potential's cell as it was.", "In our tests the cohesive energies of 22 transition metals missed by 0.4 eV per atom on average, and a compound carries its elements' errors in proportion.", "In our tests the cohesive energies of Th to Cm missed by up to 1 eV per atom.", "The density takes Pu's mass number as 244.", "The formation energy is relative to bcc Li, fcc Ag, distorted δ-Pu (not its usual form, antiferromagnetic in r²SCAN+rVV10, unlike the real metal) and Cl₂ molecules.", "Our list of phases has no other structure of this formula, so none was compared.", "A partly filled 5f shell has several states in r²SCAN, and a calculation can end in one that is up to 0.1 eV per atom above the lowest, with another gap and another ranking of the magnetic orders.", "The moments on plutonium are the spins alone, without the orbital moment, which opposes the spin and is usually as large or larger. The real moments on plutonium, and their order, may be quite different, or they may vanish.", "Plutonium has no stable isotope, so this crystal is radioactive.", "r²SCAN+rVV10 can choose the wrong magnetic order, or give one to a crystal that really has none."], "caution": "Some of these results are doubtful; see the notes after them.", "structure": {"cell": {"a": 6.519, "c": 11.841}, "sites": [["Li", "2c", "1/3", "2/3", 0.25], ["Ag", "2b", 0, 0, 0], ["Pu", "2d", "2/3", "1/3", 0.25], ["Cl", "12i", 0.0069, 0.3492, 0.1279]], "relaxed_in": "r²SCAN+rVV10", "before_relaxation": {"source": "a calculated one from the Alexandria database", "space_group": "P-31c", "cell": {"a": 6.606, "c": 12.205}, "sites": [["Li", "2c", "1/3", "2/3", 0.25], ["Ag", "2b", 0, 0, 0], ["Pu", "2d", "2/3", "1/3", 0.25], ["Cl", "12i", 0.0003, 0.3466, 0.1301]]}}, "values": {"formation_energy_eV_per_atom": -1.813, "energy_above_hull_meV_per_atom": 4, "cohesive_energy_eV_per_atom": 3.63, "band_gap_eV": 0.8, "gap_is_direct": true, "least_direct_gap_eV": 0.8, "density_g_per_cm3": 4.36, "volume_Å3_per_atom": 24.21, "magnetic_order": "ferromagnetic", "kind_of_order_is_decided_in_this_method": false, "net_moment_μB_per_formula_unit": 4.0, "formation_energy_with_spin_orbit_eV_per_atom": -1.823, "band_gap_with_spin_orbit_eV": 0.73, "dimensions_of_bonding": 3, "is_polar": false, "nearest_neighbours_Å": {"Li–Cl": 2.55, "Pu–Cl": 2.61, "Ag–Cl": 2.72}, "neighbours": {"Li": "6 Cl at 2.55 Å [LiCl₆ octahedron]", "Ag": "6 Cl at 2.72 Å [AgCl₆ octahedron]", "Pu": "6 Cl at 2.61 Å [PuCl₆ octahedron, angles 85 to 92°]", "Cl": "1 Li at 2.55 Å, 1 Pu at 2.61 Å and 1 Ag at 2.72 Å"}, "shortest_distances_of_other_pairs_Å": {"Li–Pu": 3.76}, "lowest_mixture_of_other_formulas": [{"formula": "PuCl4", "space_group": "C2/c", "share_of_atoms": 0.556, "formation_energy_eV_per_atom": -2.151, "structure_is_by_analogy": true}, {"formula": "AgCl", "space_group": "Fm-3m", "share_of_atoms": 0.222, "formation_energy_eV_per_atom": -0.673, "structure_is_from": "the Materials Project"}, {"formula": "LiCl", "space_group": "Fm-3m", "share_of_atoms": 0.222, "formation_energy_eV_per_atom": -2.126, "structure_is_from": "the Materials Project"}], "energy_above_that_mixture_meV_per_atom": 4}, "notes_on_the_results": {"notes": ["Through its 6 Cl, Li shares edges with 3 Pu, and corners with 6 Ag. Through its 6 Cl, Ag shares corners with 6 Li and 6 Pu. Through its 6 Cl, Pu shares edges with 3 Li, and corners with 6 Ag.", "The magnetic order is undecided, since the lowest states are too close to rank with confidence.", "The gap depends on the order: in r²SCAN+rVV10 and on the same k-points, another state, with opposed spins and no net moment, has a gap that is 0.05 eV wider.", "A distortion to a lower symmetry strains the crystal by up to 1.1% and shifts atoms by up to 0.03 Å, which is averaged out in the structure that is given.", "The band gap is direct, at a point near k = (0.24, 0.23, 0.3). Both edges of the gap belong to the majority spin. The conduction bands are as low at M, to within 0.01 eV. r²SCAN puts the filled 5f levels of plutonium too high and the empty ones too low, so the real gap may be much wider than r²SCAN's, as it was by 1.5 to 2 eV in our tests of three dioxides. Here k is in the reciprocal axes of the conventional cell."]}, "run_times": {"relaxation_and_ground_state": ["The learned potential PET-OMat, first guess at the structure, which DFT may not use (18 atoms): 12 s on 4 vCPUs (AMD EPYC).", "r²SCAN+rVV10 single point (18 atoms, 32 k-points, spin-polarised): 1.9 min on 4 vCPUs (Intel Xeon).", "r²SCAN+rVV10 single point, 14 runs (spin-polarised): from 40 s (18 atoms, 100 k-points, light settings) to 4.5 min (36 atoms, 48 k-points, light settings) on 16 vCPUs, summing to 32 min.", "r²SCAN+rVV10 relaxation, 4 runs (spin-polarised): from 2.4 min (18 atoms, 48 k-points, 6 steps) to 17 min (36 atoms, 54 k-points, 2 steps) on 16 vCPUs (Intel Xeon), summing to 38 min.", "r²SCAN+rVV10 single point with band energies, 4 runs (18 atoms, spin-polarised): from 67 s (32 k-points, bands at 18 k-points) to 3.2 min (108 k-points, bands at 78 k-points) on 16 vCPUs (Intel Xeon), summing to 10 min.", "r²SCAN+rVV10+SOC single point with band energies (18 atoms, 32 k-points, bands at 18 k-points): 19 min on 32 vCPUs (Intel Xeon).", "Together these used 31 vCPU-hours."]}}